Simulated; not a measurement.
{"formula": "LaYGa2", "space_group": "P4/mmm", "property": "relaxed structure and formation energy", "method": {"name": "r²SCAN", "program": "dft", "known_error": "On alloys and other crystals with few anions or none in our tests, it missed measured formation enthalpies by 0.05 eV per atom and volumes by 1.5% on average. Its competing phases and elements may have used any of our builds. Put on one zero, their energies agreed within 0.13 meV per atom in nine of ten, but about one magnetic run in fifty ended in another state."}, "notes": ["A learned potential took the relaxation's first steps, and DFT finished it. No distortion of lower symmetry was looked for, except any that an order of spins or orbitals brings, so the crystal may be unstable against one.", "The hull is built from a list of measured and predicted phases of these elements, in the same method. Most of those were relaxed by a learned potential and then loosely by DFT, which in a few left the potential's cell as it was.", "In our tests the cohesive energies of 22 transition metals missed by 0.4 eV per atom on average, and a compound carries its elements' errors in proportion.", "The states at the Fermi level are averaged over about 0.1 eV.", "The formation energy is relative to double hcp La, hcp Y (ferromagnetic in r²SCAN, unlike the real metal; the moments lower that metal by about 40 meV per Y atom) and α-Ga."], "values": {"formation_energy_eV_per_atom": -0.647, "energy_above_hull_meV_per_atom": 80, "cohesive_energy_eV_per_atom": 4.08, "band_gap_eV": 0.0, "states_at_fermi_level_per_eV_per_atom": 0.48, "unenhanced_sommerfeld_coefficient_mJ_per_K2_per_mol_of_atoms": 1.12, "density_g_per_cm3": 6.18, "volume_Å3_per_atom": 24.67, "magnetic_order": "none", "dimensions_of_bonding": 3, "is_polar": false, "nearest_neighbours_Å": {"Y–Ga": 3.08, "La–Ga": 3.28}, "neighbours": {"La": "8 Ga at 3.28 Å, 2 Y at 3.66 Å and 4 La at 3.67 Å", "Y": "8 Ga at 3.08 Å, 2 La at 3.66 Å and 4 Y at 3.67 Å", "Ga": "4 Y at 3.08 Å, 4 La at 3.28 Å and 1 Ga at 3.30 Å"}, "lowest_mixture_of_other_formulas": [{"formula": "LaGa", "space_group": "Cmcm", "share_of_atoms": 0.5, "formation_energy_eV_per_atom": -0.69, "structure_is_from": "the Materials Project"}, {"formula": "YGa", "space_group": "Cmcm", "share_of_atoms": 0.5, "formation_energy_eV_per_atom": -0.764, "structure_is_from": "the Materials Project"}], "energy_above_that_mixture_meV_per_atom": 80}, "structure": {"cell": {"a": 3.673, "c": 7.316}, "sites": [["La", "1a", 0, 0, 0], ["Y", "1b", 0, 0, 0.5], ["Ga", "2h", 0.5, 0.5, 0.2747]], "relaxed_in": "r²SCAN", "before_relaxation": {"source": "a calculated one from the Alexandria database", "space_group": "P4/mmm", "cell": {"a": 3.665, "c": 7.376}, "sites": [["La", "1a", 0, 0, 0], ["Y", "1b", 0, 0, 0.5], ["Ga", "2h", 0.5, 0.5, 0.2717]]}}, "notes_on_the_results": {"notes": ["Another structure of this formula, one from OQMD in space group Amm2, lies 60 meV per atom below the crystal. That structure has a formation energy of −0.707 eV per atom and 26.2 Å³ per atom, and is listed with 4 atoms in its primitive cell. On its own mesh of k-points, that structure's gap is zero in r²SCAN.", "No lower state came from starting with parallel or opposed spins."]}, "run_times": {"relaxation_and_ground_state": ["The learned potential PET-MAD, first guess at the structure, which DFT may not use (4 atoms): 9 s on 4 vCPUs (AMD EPYC).", "r²SCAN single point, 11 runs: from 5 s (4 atoms, 400 k-points, light settings) to 13 s (8 atoms, 150 k-points, spin-polarised, light settings) on 4 vCPUs (AMD EPYC), summing to 96 s.", "r²SCAN relaxation (4 atoms, 384 k-points, 6 steps): 14 s on 4 vCPUs (AMD EPYC).", "r²SCAN relaxation (4 atoms, 2,028 k-points, 5 steps): 11 s on 16 vCPUs (AMD EPYC).", "r²SCAN single point with band energies (4 atoms, 432 k-points, bands at 205 k-points): 11 s on 4 vCPUs (AMD EPYC).", "Together these used 12 vCPU-minutes."]}}